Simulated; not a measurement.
{"formula": "LiMgAlF6", "space_group": "P321", "property": "orbital make-up of the electronic states", "method": {"name": "r²SCAN, with Löwdin's projections of the states", "program": "our DFT code", "known_error": "In our tests on 61 crystals, our DFT code and VASP agreed within 0.05 eV on a centre and 1 point on a share nine times in ten, but another choice of orbitals often changes a share by 10 to 60% of itself, and typically moves a centre by 0.1 eV, or by 0.3 for an early metal's d and 0.7 for a metal's p."}, "notes": ["Our DFT code projects the states on free atoms' orbitals, made orthogonal by Löwdin's method, and our own script averages over energy, so counts and shares are approximate.", "A shell's centre is the mean energy of the middle 80% of its filled states, over all its element's atoms, and its marks are the means around their 10% and 90% points. Its count includes its share of the bonds, so a formally empty shell has one too.", "What a shell has below the lowest energy that is counted, as in the 2s bands of N, O and F, is left out, so its count can be short.", "Energies are from the valence-band top, and states are counted down to −12 eV. A shell may have gaps between its marks, so its centre is a mean and needn't be a level. Weight in a distant band can pull a mark far out, and the centre too.", "The shares of the highest filled and the lowest empty state are means over any states that are degenerate with them. Those within 0.3 eV can differ, since a flatter band nearby can outweigh that state.", "The remaining notes are on the crystal's structure and ground state.", "The gap of a halide in r²SCAN is typically 25 to 35% too narrow, by our tests."], "caution": "Some of these results are doubtful; see the notes after them.", "values": {"filled_shells": {"Al 3p": {"electrons_per_atom": 0.5, "centre_eV": -2.93, "lower_mark_eV": -3.5, "upper_mark_eV": -1.8}, "F 2p": {"electrons_per_atom": 5.8, "centre_eV": -1.58, "lower_mark_eV": -3.4, "upper_mark_eV": -0.2}}, "shares_within_0.3_eV_of_the_valence_band_top_percent": {"F 2p": 100}, "shares_within_0.3_eV_of_the_conduction_band_bottom_percent": {"F 2p": 2, "Al 3p": 1, "the rest": 97}, "shares_of_the_highest_filled_state_percent": {"F 2p": 100}, "shares_of_the_lowest_empty_state_percent": {"F 2p": 1, "the rest": 99}}, "structure": {"cell": {"a": 8.298, "c": 4.508}, "sites": [["Li", "3e", 0.298, 0, 0], ["Mg", "3f", 0.6404, 0, 0.5], ["Al", "1b", 0, 0, 0.5], ["Al", "2d", "1/3", "2/3", 0.0048], ["F", "6g", 0.0959, 0.8862, 0.2801], ["F", "6g", 0.1268, 0.5516, 0.2332], ["F", "6g", 0.2189, 0.7595, 0.7784]], "relaxed_in": "r²SCAN", "starting_structure": "a calculated one from the Materials Project"}, "ground_state": {"method": "r²SCAN", "program": "our DFT code", "energy_above_hull_meV_per_atom": 0, "magnetic_order": "none"}, "notes_on_the_results": {"notes": ["The rest of the states lies in shells that aren't named, such as most elements' outer s, or in no orbital, as between the atoms. At the conduction-band bottom it is so large that the named shells are a poor description. Most metals' empty p shells aren't projected on, so their neighbours' counts and shares take in part of that weight."]}, "run_times": {"this_property": ["Our DFT code, r²SCAN single point with density of states (27 atoms, 96 k-points, 768-point k-mesh for the density of states): 37 s on 16 vCPUs (AMD EPYC)."]}}